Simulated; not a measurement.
{"formula": "BaSr(CN2)Br2", "space_group": "Cm", "property": "orbital make-up of the electronic states", "method": {"name": "r²SCAN, with Löwdin's projections of the states", "program": "our DFT code", "known_error": "In our tests on 61 crystals, our DFT code and VASP agreed within 0.05 eV on a centre and 1 point on a share nine times in ten, but another choice of orbitals often changes a share by 10 to 60% of itself, and typically moves a centre by 0.1 eV, or by 0.3 for an early metal's d and 0.7 for a metal's p."}, "notes": ["Our DFT code projects the states on free atoms' orbitals, made orthogonal by Löwdin's method, and our own script averages over energy, so counts and shares are approximate.", "A shell's centre is the mean energy of the middle 80% of its filled states, over all its element's atoms, and its marks are the means around their 10% and 90% points. Its count includes its share of the bonds, so a formally empty shell has one too.", "What a shell has below the lowest energy that is counted, as in the 2s bands of N, O and F, is left out, so its count can be short.", "Energies are from the valence-band top, and states are counted down to −12 eV, or −17 for Ba 5p. A shell may have gaps between its marks, so its centre is a mean and needn't be a level. Weight in a distant band can pull a mark far out, and the centre too.", "The shares of the highest filled and the lowest empty state are means over any states that are degenerate with them. Those within 0.3 eV can differ, since a flatter band nearby can outweigh that state.", "The empty d shells of Ba and Sr are projected on for the shares, and not for the counts.", "The d shells of Ba and Sr are wide enough to take in part of the neighbours' states, so their weight in the filled states can be too high.", "These states are calculated without spin–orbit coupling, which would split Ba 5p and Br 4p.", "The remaining notes are on the crystal's structure and ground state.", "The gap in r²SCAN is typically 20 to 30% too narrow, by our tests."], "caution": "Some of these results are doubtful; see the notes after them.", "values": {"filled_shells": {"Ba 5p": {"electrons_per_atom": 6.0, "centre_eV": -11.43, "lower_mark_eV": -11.6, "upper_mark_eV": -10.8}, "C 2p": {"electrons_per_atom": 1.9, "centre_eV": -4.15, "lower_mark_eV": -4.3, "upper_mark_eV": -3.8}, "N 2p": {"electrons_per_atom": 4.2, "centre_eV": -2.38, "lower_mark_eV": -4.9, "upper_mark_eV": -0.1}, "Br 4p": {"electrons_per_atom": 5.8, "centre_eV": -1.86, "lower_mark_eV": -2.5, "upper_mark_eV": -1.3}}, "shares_within_0.3_eV_of_the_valence_band_top_percent": {"N 2p": 86, "Br 4p": 5, "Sr 4d": 3, "Ba 5d": 3, "the rest": 3}, "shares_within_0.3_eV_of_the_conduction_band_bottom_percent": {"Ba 5d": 32, "Sr 4d": 11, "Br 4p": 2, "N 2p": 2, "C 2p": 1, "the rest": 53}, "shares_of_the_highest_filled_state_percent": {"N 2p": 80, "Br 4p": 14, "Ba 5d": 1, "Sr 4d": 1, "the rest": 3}, "shares_of_the_lowest_empty_state_percent": {"Ba 5d": 8, "Sr 4d": 3, "the rest": 88}}, "structure": {"cell": {"a": 10.132, "b": 4.509, "c": 7.705, "beta": 96.75}, "sites": [["Ba", "2a", 0, 0, 0], ["Sr", "2a", 0.358, 0, 0.5714], ["C", "2a", 0.675, 0, 0.773], ["N", "2a", 0.5624, 0, 0.8185], ["N", "2a", 0.7875, 0, 0.7274], ["Br", "2a", 0.0473, 0, 0.4477], ["Br", "2a", 0.3108, 0, 0.1495]], "relaxed_in": "r²SCAN", "starting_structure": "a calculated one from the Open Quantum Materials Database"}, "ground_state": {"method": "r²SCAN", "program": "our DFT code", "energy_above_hull_meV_per_atom": 16, "magnetic_order": "none"}, "notes_on_the_results": {"notes": ["The highest energy at which Ba 5p holds most of the states is −11.18 eV, and the next band begins 5.95 eV above that.", "The rest of the states lies in shells that aren't named, such as most elements' outer s, or in no orbital, as between the atoms. At the conduction-band bottom it is so large that the named shells are a poor description. Most metals' empty p shells aren't projected on, so their neighbours' counts and shares take in part of that weight."]}, "run_times": {"this_property": ["Our DFT code, r²SCAN single point with density of states, 2 runs (7 atoms, 144 k-points, 1,568-point k-mesh for the density of states): 43 s to 2.2 min each on 16 vCPUs (Intel Xeon).", "Of these, the runs added for the analysis of the shells (methods run: r²SCAN) used 35 vCPU-minutes.", "Of these, the runs added for the analysis of the band edges (methods run: r²SCAN) used 11 vCPU-minutes.", "A calculation may also rest on runs that weren't added for it."]}}